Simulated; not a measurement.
{"formula": "Na2NiBr4", "space_group": "Cmmm", "property": "refractive index and optical absorption", "method": {"name": "r²SCAN+U+rVV10 by independent particles, moved to HSE06's gap, without excitons, local fields, phonons or spin–orbit coupling", "program": "dft", "known_error": "We have no test on magnets, and in our tests on 54 other crystals with direct gaps over 1.2 eV, it missed the refractive index measured below the gap by 3% on average."}, "notes": ["In a magnet one shift for all transitions is crude, and those within an ion's own shell, which colour many such crystals, are missing.", "The onsets share the error of HSE06's gap. In our tests on 44 magnetic insulators of 3d metals, HSE06 missed the measured gap, mostly an edge of absorption, by 0.7 eV on average, and was usually too wide.", "The remaining notes are on the crystal's structure and ground state.", "In our tests on five chlorides and bromides, the gap in r²SCAN with a U was up to 1.5 eV too narrow.", "r²SCAN+U+rVV10 can choose the wrong magnetic order, or give one to a crystal that really has none."], "values": {"refractive_index_at_long_wavelengths": 1.79, "electronic_permittivity": 3.2, "refractive_index_at_589_nm": 1.83, "refractive_index_at_589_nm_by_polarisation": {"along a": 1.81, "along b": 1.83, "along c": 1.86}, "birefringence_at_long_wavelengths": 0.04, "birefringence_at_589_nm": 0.049, "abbe_number": 25, "onset_of_direct_absorption_at_1_per_μm_eV": 3.87, "onset_above_band_gap_eV": 0.17, "onset_of_direct_absorption_at_10_per_μm_eV": 4.12, "direct_absorption_at_589_nm_per_μm": 0, "efficiency_of_an_ideal_solar_cell_0.5_μm_thick_by_direct_absorption_percent": 0.1}, "structure": {"cell": {"a": 8.439, "b": 11.481, "c": 3.865}, "sites": [["Na", "4e", 0.25, 0.25, 0], ["Ni", "2c", 0.5, 0, 0.5], ["Br", "4g", 0.2907, 0, 0], ["Br", "4j", 0, 0.2745, 0.5]], "relaxed_in": "r²SCAN+U+rVV10 (U = 2.4 eV on Ni)", "starting_structure": "a calculated one, made by putting other elements into a structure from the Materials Project or the Crystallography Open Database and relaxing it with the learned potential PET-OMat"}, "ground_state": {"method": "r²SCAN+U+rVV10", "program": "dft", "energy_above_hull_meV_per_atom": 41, "magnetic_order": "antiferromagnetic"}, "notes_on_the_results": {"notes": ["Every transition is moved up by 0.92 eV, which makes the least direct gap 3.78 eV, as in HSE06. The band gap in HSE06 is 3.69 eV, and without phonons nothing is absorbed between the two.", "The transition across r²SCAN+U+rVV10's least direct gap is forbidden or nearly so: its Kane energy 2|p|²/m is under 0.01 eV. The first transition at that point whose mean Kane energy is 1 eV or more lies 2.53 eV higher.", "The polarisations' onsets lie close together: their spread, from where one reaches 1 per μm to where all do, is 0.06 eV.", "Up to 11 eV, the mean ε₂, smoothed by 0.1 eV, has peaks of 1.4 at 4.3 eV, 1.3 at 5.4 eV and 1.4 at 6.6 eV."]}, "run_times": {"this_property": ["HSE06 single point with band energies (14 atoms, 24 k-points, bands at 9 k-points, spin-polarised): 50 s on 16 vCPUs (Intel Xeon).", "r²SCAN+U+rVV10 single point with independent-particle optics (14 atoms, 120 k-points, 60-point k-mesh for the optics, 142 bands, k·p interpolation between the k-points, spin-polarised): 67 s on 16 vCPUs (Intel Xeon).", "r²SCAN+U+rVV10 single point with independent-particle optics (14 atoms, 120 k-points, 1 k-point for the optics, 40 empty bands, spin-polarised): 27 s on 16 vCPUs (AMD EPYC).", "Together these used 38 vCPU-minutes."]}}